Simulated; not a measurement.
{"formula": "La3AsNS", "space_group": "P2_1/m", "property": "relaxed structure and formation energy", "method": {"name": "r²SCAN+rVV10", "program": "dft"}, "notes": ["The hull is built from a list of measured and predicted phases of these elements, in the same method. Most of those were relaxed by a learned potential and then loosely by DFT, which in a few left the potential's cell as it was.", "The states at the Fermi level are averaged over about 0.1 eV.", "A label such as La1 counts that element's sites, in the structure's order.", "Our list of phases has no other structure of this formula, so none was compared."], "structure": {"cell": {"a": 8.645, "b": 4.15, "c": 9.322, "beta": 101.08}, "sites": [["La", "2e", 0.0849, 0.25, 0.3247], ["La", "2e", 0.3239, 0.25, 0.9857], ["La", "2e", 0.597, 0.25, 0.3465], ["As", "2e", 0.676, 0.25, 0.7054], ["N", "2e", 0.5927, 0.25, 0.105], ["S", "2e", 0.1503, 0.25, 0.643]], "relaxed_in": "r²SCAN+rVV10", "before_relaxation": {"source": "a calculated one from the Alexandria database", "space_group": "P2_1/m", "cell": {"a": 8.662, "b": 4.174, "c": 9.409, "beta": 100.73}, "sites": [["La", "2e", 0.0883, 0.25, 0.3342], ["La", "2e", 0.326, 0.25, 0.986], ["La", "2e", 0.5971, 0.25, 0.345], ["As", "2e", 0.6762, 0.25, 0.7052], ["N", "2e", 0.5911, 0.25, 0.1034], ["S", "2e", 0.1507, 0.25, 0.6469]]}}, "values": {"formation_energy_eV_per_atom": -1.866, "energy_above_hull_meV_per_atom": 126, "cohesive_energy_eV_per_atom": 5.8, "band_gap_eV": 0.0, "states_at_fermi_level_per_eV_per_atom": 0.36, "unenhanced_sommerfeld_coefficient_mJ_per_K2_per_mol_of_atoms": 0.86, "density_g_per_cm3": 5.44, "volume_Å3_per_atom": 27.35, "magnetic_order": "none", "dimensions_of_bonding": 3, "is_polar": false, "nearest_neighbours_Å": {"La–N": 2.24, "La–S": 2.91, "La–As": 2.98}, "neighbours": {"La1": "3 S (1 at 2.91 and 2 at 2.96 Å) and 2 As at 2.98 Å [LaS₃As₂ square pyramid]", "La2": "3 N (1 at 2.38 and 2 at 2.40 Å), 1 S at 3.26 Å, 2 As at 3.55 Å and 5 La (2 at 3.65, 1 at 3.72 and 2 at 3.90 Å)", "La3": "1 N at 2.24 Å, 2 S at 3.00 Å, 3 As (2 at 3.11 and 1 at 3.28 Å) and 3 La (1 at 3.72 and 2 at 3.90 Å) [LaNS₂As₃ octahedron, uneven bonds, angles 84 to 99°]", "As": "7 La at 2.98 to 3.55 Å", "N": "4 La (1 at 2.24, 1 at 2.38 and 2 at 2.40 Å)", "S": "6 La at 2.91 to 3.26 Å"}, "lowest_mixture_of_other_formulas": [{"formula": "La3As2S", "space_group": "Immm", "share_of_atoms": 0.5, "formation_energy_eV_per_atom": -2.078, "structure_is_from": "Alexandria"}, {"formula": "La3N2S", "space_group": "P-3m1", "share_of_atoms": 0.5, "formation_energy_eV_per_atom": -1.907, "structure_is_from": "OQMD"}], "energy_above_that_mixture_meV_per_atom": 126}, "notes_on_the_results": {"notes": ["DFT reaches this structure both by itself and after a learned potential has taken the relaxation's first steps. No distortion of lower symmetry was looked for, except any that an order of spins or orbitals brings, so the crystal may be unstable against one.", "Through its 2 As and 3 S, La1 shares edges with 9 La, and corners with 9 La (La–S/As–La 96 to 172°). Through its 2 As, 3 N and 1 S, La2 shares a face with 1 La, edges with 7 La, and corners with 9 La (La–S/As–La 96 to 164°). Through its 3 As, 1 N and 2 S, La3 shares a face with 1 La, edges with 10 La, and corners with 8 La (La–As/S–La 113 to 172°).", "The formation energy is relative to double hcp La, grey As, N₂ molecules and orthorhombic S₈.", "No lower state came from starting with parallel spins. The first, coarse run had moments, which died in the relaxation."], "on_the_method": {"known_error": "On compounds with a large volume per atom in our tests, it missed measured formation enthalpies by 0.06 eV per atom and volumes by 1.7% on average. Its competing phases and elements may have used any of our builds. Put on one zero, their energies agreed within 0.13 meV per atom in nine of ten, but about one magnetic run in fifty ended in another state."}}, "run_times": {"relaxation_and_ground_state": ["The learned potential PET-MAD, first guess at the structure, which DFT may not use (12 atoms): 11 s on 4 vCPUs (Intel Xeon).", "r²SCAN+rVV10 single point, 2 runs (12 atoms, 30 k-points, spin-polarised): 19 to 31 s each on 4 vCPUs (AMD EPYC).", "r²SCAN+rVV10 single point, 4 runs (12 atoms): from 8 s (100 k-points, light settings) to 15 s (100 k-points, spin-polarised, light settings) on 16 vCPUs, summing to 44 s.", "r²SCAN+rVV10 relaxation, 3 runs (12 atoms): from 11 s (48 k-points, 5 steps) to 49 s (120 k-points, spin-polarised, 7 steps) on 16 vCPUs (AMD EPYC), summing to 98 s.", "r²SCAN+rVV10 single point with band energies (12 atoms, 150 k-points, bands at 210 k-points): 18 s on 16 vCPUs (AMD EPYC).", "Together these used 47 vCPU-minutes."]}}